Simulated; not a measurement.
{"formula": "CaY2Mg", "space_group": "P4mm", "property": "optical response and colour of a metal", "method": {"name": "r²SCAN", "program": "dft", "known_error": "In our tests on 21 metals, its reflectance near 633 nm missed the measured one by 4 percentage points in the median, but by 19 to 28 in copper, TiN and AuAl₂, and in an earlier test by 38 in VN."}, "notes": ["The spectrum is that of independent particles, without local fields or spin–orbit coupling. The free electrons' damping isn't calculated, but taken as 0.1 eV. The transitions between bands are smeared by 0.1 eV, and their lifetimes, which would smooth peaks and dips, are left out.", "A reflectance is a flat surface's at normal incidence, and the colour is that of its mirror reflection in daylight. They and ε are means over polarisations. The film is free-standing and has that mean ε, and the sunlight is AM1.5G. The sphere is far smaller than the wavelength, and a value for a range is a mean over photon energy. The dip is the lowest clear local minimum from 390 to 750 nm, and its place is only rough.", "These are the figures of the magnetic order that is given, and can change much with that order. The plasma energy and colour can be far off if the moments are false.", "The lowest plasmon is taken as the first energy at which ε₁ rises through zero with an ε₂ under 2, or under 5 if that zero is sharp. The strongest peak of energy loss can lie far higher. Over 8 eV ε₁ often grazes zero, so the plasmon can be many eV wide, and another zero could have counted. Its energy hasn't been tested against measurement.", "The remaining notes are on the crystal's structure and ground state.", "r²SCAN can give a metal moments that are too large, or that the real one lacks, and can choose the wrong order."], "caution": "The crystal's structure or ground state is in some doubt; see the notes after the results.", "values": {"unscreened_plasma_energy_of_free_electrons_eV": 2.4, "least_unscreened_plasma_energy_over_polarisations_eV": 2.09, "polarisation_of_plasmon_and_onset": "across c", "lowest_plasmon_eV": 10.7, "interband_onset_eV": null, "reflectance_percent": {"450 nm": 55, "550 nm": 58, "633 nm": 54, "650 nm": 55}, "permittivity_at_633_nm": {"ε1": -3.6, "ε2": 15}, "dip_in_reflectance": {"wavelength_nm": 630, "reflectance_percent": 54}, "interband_ε2": {"0.5 eV": 64, "0.75 eV": 46, "1 eV": 27, "1.25 eV": 25, "1.5 eV": 18, "2 eV": 15, "3 eV": 6.5, "5 eV": 3.1}, "plasmonic_quality_−ε1/ε2_at_633_nm": 0.24, "colour_CIELAB": {"L*": 80, "a*": -2, "b*": 2, "C*": 3}, "sunlight_absorbed_by_an_opaque_piece_percent": 41, "daylight_through_a_10_nm_film_percent": 32, "width_of_hyperbolic_range_eV": 0.0, "absorption_of_a_small_sphere_in_water_um2_per_um3": {"400 to 700 nm": 26, "700 to 1350 nm": 6.9}, "mean_interband_ε2_from_800_to_2500_nm": 34}, "structure": {"cell": {"a": 3.696, "c": 9.606}, "sites": [["Ca", "1a", 0, 0, 0], ["Y", "1a", 0, 0, 0.4519], ["Y", "1b", 0.5, 0.5, 0.7019], ["Mg", "1b", 0.5, 0.5, 0.234]], "relaxed_in": "r²SCAN", "starting_structure": "a calculated one from the Alexandria database"}, "ground_state": {"method": "r²SCAN", "program": "dft", "energy_above_hull_meV_per_atom": 56, "magnetic_order": "ferromagnetic", "kind_of_order_is_decided_in_this_method": false}, "notes_on_the_results": {"notes": ["The free electrons' plasma energy is 2.40 eV (2.5 across c and 2.1 along c). The plasmon is given for light polarised across c, where the crystal conducts best. That polarisation's ε₁ first rises through zero at 5.61 eV, but with an ε₂ of 2.6 that is too damped to count as a plasmon. With such a loss a zero counts only if its width is under a fifth of its energy, and this one's width is 1.90 eV. The lowest zero that is sharp, or has little loss, is the plasmon at 10.70 eV.", "Up to 8 eV, the mean ε₂ of the transitions between bands has a local peak of 4.1 at 6.1 eV. For light polarised across c, the ε₂ of the transitions between bands is already over 1 at 0.3 eV, the lowest energy that is looked at, so no onset is given. A clear window, in which it stays under 1 just above the plasmon, is looked for only where the plasmon lies under 5 eV.", "At 633 nm, depending on the polarisation, it reflects 54% across c and 56% along c, a contrast of 3 points by the unrounded values.", "Between 0.5 and 5 eV, a small sphere of it in water absorbs with its most prominent peak at 4.20 eV, where its cross-section for each volume is 114 μm² per μm³ and ε is −2.2 + 3.0i for the polarisation that absorbs most. The sphere's plasmon needs ε₁ near −3.5 and a small ε₂.", "From 5.61 eV to 6.01 eV, ε₁ is negative for one polarisation and positive for another, and that is the widest of several such stretches. But to count as hyperbolic it has to be larger in size than ε₂ in both, and no such range is 0.05 eV wide. Within that stretch it comes nearest at 5.88 eV, where ε is 0.40 + 3.5i across c and −0.59 + 2.7i along c.", "The remaining notes are on the crystal's structure and ground state.", "The magnetic order is undecided, since the lowest states are too close to rank with confidence."]}, "run_times": {"this_property": ["r²SCAN single point with independent-particle optics (4 atoms, 1,600 k-points, 74 bands, k·p interpolation between the k-points, spin-polarised): 2.5 min on 4 vCPUs (AMD EPYC)."]}}